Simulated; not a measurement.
{"film": "amorphous In–Ga–Zn oxide (In:Ga:Zn = 1:1:2)", "defect": "an oxygen vacancy", "method": "Plane-wave PAW DFT in VASP 6.6.1, with the potentials In_d, Ga_d_GW, Zn, O and H, at 450 eV, in a periodic amorphous cell of about 72 metal atoms, made self-consistent at the one k-point (¼, ¼, ¼). Each run begins with a rough one in PBEsol, which in a charged cell gives a BRMIX warning, as it starts from neutral atoms. Every run is a single point at a structure that r²SCAN relaxed in our DFT code, in a cell that a learned potential had quenched. A defect's structure is a minimum from a search about one site. It needn't be the lowest there, nor its charge the stable one. The cell has one defect for about 100 O, and a uniform background cancels any charge. Its O are matched to the perfect film's by the least movement, which also names any vacant site, and a distance from the defect is from the nearest of that site and its H. r²SCAN and LAK are meta-GGAs, and HSE06 is a screened hybrid. A shift is a core electron's binding energy, as XPS sees it, less its element's mean in the perfect cell. An initial-state shift has no hole, and is that of the depth of r²SCAN's 1s level, for the metals too. A shift with the hole comes from the cost in total energy of taking an electron from one atom's O 1s, In 3d, Ga 2p or Zn 2p shell and out of the cell, while the valence electrons relax, without spin, and the atoms and the other core electrons are held. That cost less the 1s level's depth is set against its mean over eight O, or two atoms of that metal, drawn at random from the perfect cell, and the difference is added to the initial-state shift. A defect's cell is aligned with the perfect one on the levels of the half of the atoms that lie furthest from the defect. The atoms described are any hydroxyl's O, the nearest metal to any H on metal and, where electrons are trapped, the nearby metal or pair of metals whose spheres gain most s electrons in r²SCAN. Beside an H, those must also match the metals that hold the electrons in our DFT code. If that leaves no O or no metal, the most changed one is added, which is that within 4 Å whose 1s level the defect moves most, up or down. In, Ga and Zn count as bonded to O within 2.65, 2.35 and 2.5 Å, and to H within 2.45, 2.2 and 2.25, and H to O within 1.3.", "film's_making": "The film is modelled by 8 cubic, periodic and stoichiometric cells of 162 atoms, with no surface and no hydrogen of their own. A learned potential cooled each from a melt, at 30 K/ps from 1,900 to 700 K, at no pressure. Most compositions were cooled more slowly, but those like this one then tend to crystallise. r²SCAN relaxed the cells to zero pressure, though a cube keeps a shear stress of about 1 GPa, and aged them: it put a vacancy (neutral, and +2) or a proton at each O, or a hydride beside each metal atom, relaxed, undid that and relaxed again, and kept any form that was over 0.04 eV lower with no O–O or metal–metal bond. A wider search can still find lower ones. A sputtered or ALD film isn't made so, and its structure may differ.", "known_errors": "An initial-state shift can have the wrong sign beside a defect: in our first 450 or so defects, r²SCAN's hole added 0.4 to 1.0 eV at a hydroxyl, and took 0.3 to 1.0 eV from a metal with trapped electrons, 0.2 ± 0.1 from a hydride's metal and 0.1 ± 0.2 from an O beside a vacancy. Beside a charged defect that was alone, with no free carriers, the shifts would be roughly 0.2 eV higher for each positive charge and lower for each negative one, which can be 100% of them, and that isn't added. The few drawn atoms leave the zero of the shifts with a hole unsure by about 0.04 eV, or 8% of a shift of 0.5 eV. In five defects' cells, a cutoff of 600 eV or four k-points moved r²SCAN's shifts by at most 0.01 eV, or 2% of their mean size. Between gases, such shifts were within about 5% of those of PySCF with all electrons, though each metal had only two or three gases. No larger cell was tried, and no second code has repeated a film.", "lab_check": "Against hydroxyls' measured O 1s shifts in eight crystalline hydroxides and oxyhydroxides, r²SCAN's were 14% (0.16 eV) off on average, mostly too small, which passes our bar of 25%. LAK's and HSE06's were 12% off. In amorphous InGaZnO₄, ZnGa₂O₄ and ZnAl₂O₄, seven separations of O 1s from a metal's line, less the same in that metal's own oxide, were 92% (0.23 eV) off in r²SCAN, which misses that bar, though the sources themselves scatter by 0.1 to 0.3 eV. The shifts of metal–metal bonds in GaSe and InSe had the right sign and were 33% too small, but are too few for a test. No shift at a vacancy or a hydride was checked.", "series": "XPS shifts: oxygen vacancies in amorphous In–Ga–Zn oxide (In:Ga:Zn = 1:1:2)", "cell": {"name": "cell 3, site 109", "atoms_with_no_defect": "In18 Ga18 Zn36 O90", "side_Å": 12.61, "film's_density_g/cm³": 5.67}, "charge": "+2", "metals_about_the_vacant_site_in_the_perfect_film": "In2Zn2", "atoms_within_4_Å_of_the_defect_or_described_below,_by_their_numbers_in_this_cell,_xyz_in_Å": "the vacant site: 0.00 0.00 0.00; Zn 63: 1.90 0.41 -0.35; O 158: 0.95 -1.09 -1.40; O 157: 1.09 1.93 0.61; In 7: -0.25 1.29 1.97; In 16: -1.60 -0.52 -1.77; O 135: -1.45 1.58 -1.55; O 116: 2.45 -1.03 1.14; Zn 50: 1.06 -2.34 1.55; O 147: -3.09 -0.39 0.16; O 143: -1.62 -0.07 2.74; O 74: 0.12 -3.23 0.27; Ga 22: 0.05 2.46 -2.29; O 124: 1.59 1.56 -2.57; Ga 29: 1.24 -2.95 -1.20; O 153: -1.93 2.51 1.31; Zn 61: 1.49 -0.36 -3.16; O 127: -1.77 -2.62 -1.64; Zn 65: -2.67 -1.50 1.87; O 125: -0.59 -0.27 -3.73; O 128: 0.96 0.78 3.58; Zn 42: -3.49 1.38 0.82; O 160: 3.74 0.85 -0.62", "about_this_form": ["A wider search in r²SCAN has since found a lower form at this site and charge.", "The film doesn't go back once this defect is undone, so its changes include a lasting rearrangement."], "atoms": [{"line": "O 1s of atom 158", "is": "the most changed O within 4 Å", "neighbours_(and_how_many_O_each_metal_has)": "Ga at 1.89 Å (4 O), Zn at 1.97 Å (5 O), Zn at 2.06 Å (4 O), In at 2.63 Å (6 O)", "from_the_defect_Å": 2.02, "in_the_perfect_film": "Ga at 1.81 Å (4 O), Zn at 1.93 Å (5 O), Zn at 2.00 Å (4 O)", "moved_from_there_Å": 1.06, "initial-state_shift_in_r²SCAN_eV": 0.35, "of_which_the_change_from_the_perfect_film_eV": 0.93, "shift_with_the_hole_eV": {"r²SCAN": 0.17, "LAK": 0.2, "HSE06": 0.19}}, {"line": "Zn 2p of atom 50", "is": "the most changed metal within 4 Å", "neighbours": "O at 1.82, 1.89 and 1.95 Å; nearest metal Zn at 2.68 Å", "from_the_defect_Å": 3.0, "in_the_perfect_film": "O at 1.89, 1.92, 1.98 and 2.00 Å; nearest metal Zn at 2.84 Å", "moved_from_there_Å": 1.55, "initial-state_shift_in_r²SCAN_eV": 0.93, "of_which_the_change_from_the_perfect_film_eV": 1.53, "shift_with_the_hole_eV": {"r²SCAN": 0.63, "LAK": 0.62, "HSE06": 0.66}}], "other_atoms_within_4_Å": {"columns": "the atom (and its neighbours), its distance from the defect in Å, its initial-state shift in r²SCAN, and the change in that from the perfect film, in eV", "rows": ["Zn 63 (4 O) 1.97 -0.01 -0.06", "O 157 (In2Zn, was In3Zn) 2.30 0.18 -0.08", "In 7 (4 O, was 5 O) 2.37 0.77 0.44", "In 16 (6 O) 2.44 0.71 0.31", "O 135 (InGaZn) 2.65 0.58 0.22", "O 116 (In2Zn2, was In2Zn) 2.89 0.20 0.82", "O 147 (In2Zn2) 3.12 0.18 0.11", "O 143 (InZn3) 3.18 0.62 0.20", "O 74 (Ga2Zn, was GaZn2) 3.24 0.12 0.78", "Ga 22 (4 O) 3.36 0.20 0.08", "O 124 (GaZn2) 3.40 -0.14 -0.11", "Ga 29 (4 O) 3.42 -0.06 0.39", "O 153 (In2GaZn) 3.43 0.93 0.10", "Zn 61 (5 O) 3.51 0.01 0.27", "O 127 (In2Ga) 3.56 0.29 0.11", "Zn 65 (5 O) 3.59 0.27 0.10", "O 125 (InGaZn2) 3.79 0.21 -0.02", "O 128 (In3, was In4) 3.79 0.04 -0.09", "Zn 42 (4 O) 3.84 0.52 0.16", "O 160 (GaZn2) 3.88 -0.33 0.08"]}, "initial-state_shifts_in_r²SCAN_of_the_cell's_89_O": {"mean_change_from_the_perfect_film_of_the_13_within_4_Å_eV": 0.23, "greatest_eV": {"here": 0.93, "at_the_same_sites_in_the_perfect_film": 0.84}, "number_over_+0.8_eV": {"here": 2, "at_the_same_sites_in_the_perfect_film": 1}}, "rough_addition_to_the_shifts_beside_the_defect_if_it_were_alone,_with_no_background_or_free_carriers,_as_a_point_charge_in_the_film's_calculated_static_permittivity_eV": 0.46, "mean_seconds_for_one_hole_on_16_vCPUs,_with_the_last_two_starting_from_r²SCAN's_orbitals": {"the start in PBEsol": 174, "r²SCAN": 290, "LAK": 350, "HSE06": 2238}, "run_times": ["r²SCAN ground state, with core levels and field gradients, in VASP, 2 runs (161 to 162 atoms): 488 to 491 s each on 16 vCPUs (Intel Xeon).", "single points with a core hole in r²SCAN, then LAK, then HSE06, in VASP, 2 runs (161 atoms): 2,342 to 3,765 s each on 16 vCPUs (AMD EPYC).", "LAK ground state, with core levels and field gradients, in VASP (161 atoms): 448 s on 16 vCPUs (AMD EPYC).", "HSE06 ground state, with core levels and field gradients, in VASP (161 atoms): 3,952 s on 16 vCPUs (AMD EPYC)."]}